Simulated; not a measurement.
{"formula": "HgZnSe2", "space_group": "Cm", "property": "lattice thermal conductivity", "of": {"temperature_K": 300}, "method": {"name": "the phonons' Boltzmann equation with three-phonon, four-phonon and isotope scattering, and wave-like tunnelling between branches, on forces from r²SCAN+rVV10", "program": "The DFT code, phono3py 4.13 and FourPhonon 1.3, with our own scripts for the force constants", "known_error": "In our test of r²SCAN near 300 K on 7 crystals with such strongly damped phonons, it was typically a factor of 1.4 from the measured value, and mostly too low."}, "notes": ["Hg and Zn are ordered here on sites with like surroundings, over which a real sample may mix them at random. The conductivity is the ordered model's. Scattering by disorder is left out, so the disordered alloy's may be several times lower, above all where it mixes unlike masses.", "The conductivity is a mean over directions, for the perfect lattice as it is at 0 K, whether or not that survives to this temperature.", "The force constants were fitted to the forces in 178 randomly displaced supercells, with Born charges found by perturbation theory with r²SCAN.", "The strongest bonds set the cubic forces' share, which says little of a loosely held atom.", "The carriers' medians are weighted by the heat that each mode carries, and that of the free path needn't be the product of the other two. These medians follow whichever modes still carry the heat, so more scattering can raise them.", "Branches are counted from the lowest at each wavevector.", "The phonons' mesh has 1,350 wavevectors, and a listed mode's share of the heat is that of all its equivalent wavevectors together. The modes nearest Γ also stand for the longer waves that the mesh misses, so their shares, and those of the lowest frequencies, depend on the mesh. The four-phonon rates are sampled at random, so the lifetime and share of a mode that is scattered mostly that way can be far off.", "Tunnelling between branches is in the conductivity, and is left out of the shares of the heat and of the medians.", "An element's sites are numbered in the order in which the structure lists them.", "Wavevectors q are in the reciprocal axes of the conventional cell.", "The values leave out spin–orbit coupling."], "caution": "Some of these results are doubtful; see the notes after them.", "structure": {"cell": {"a": 13.765, "b": 4.132, "c": 7.256, "beta": 99.46}, "sites": [["Hg", "2a", 0, 0, 0], ["Hg", "2a", 0.2434, 0, 0.7274], ["Zn", "2a", 0.4919, 0, 0.4795], ["Zn", "2a", 0.7481, 0, 0.2386], ["Se", "2a", 0.1958, 0, 0.0671], ["Se", "2a", 0.4384, 0, 0.7828], ["Se", "2a", 0.6714, 0, 0.5196], ["Se", "2a", 0.9282, 0, 0.3168]], "relaxed_in": "r²SCAN+rVV10", "starting_structure": "a calculated one from the Alexandria database"}, "values": {"conductivity_W_per_m_K": 0.87, "conductivity_by_axis_W_per_m_K": {"a": 0.72, "b": 1.2, "c": 0.69}, "isotopically_pure_conductivity_W_per_m_K": 0.87, "conductivity_in_100_nm_grains_W_per_m_K": 0.71, "conductivity_by_axis_within_one_100_nm_grain_W_per_m_K": {"a": 0.56, "b": 1.0, "c": 0.52}, "frequency_below_which_heat_is_carried_in_100_nm_grains_cm-1": {"50%": 58, "90%": 102}, "percent_of_heat_by_the_lowest_three_branches_in_100_nm_grains": 26, "lattice_thermal_diffusivity_mm2_per_s": 0.55, "isochoric_heat_capacity_MJ_per_m3_K": 1.56, "heat_carriers": {"median_free_path_nm": 8.2, "median_speed_km_per_s": 1.6, "median_lifetime_ps": 4.1, "percent_of_heat_capacity_that_carries_half_the_heat": 1.4}, "frequency_below_which_heat_is_carried_cm-1": {"50%": 43, "90%": 98}, "percent_of_heat_by_frequency_cm-1": {"0 to 20": 34, "20 to 40": 14, "40 to 60": 12, "60 to 80": 17, "80 to 100": 13, "100 to 120": 4, "over 120": 5}, "percent_of_heat_by_branch": {"1": 20, "2": 12, "3": 4, "4": 10, "5": 3, "6": 4, "7 to 24": 47}, "modes_that_carry_the_most_heat": [{"branch": 1, "at": "q = (0, 0, 1/9)", "equivalent_wavevectors": 2, "frequency_cm-1": 8, "speed_km_per_s": 1.7, "lifetime_ps": 160, "percent_of_heat": 3.3}, {"branch": 4, "at": "q = (0, 0, 1/9)", "equivalent_wavevectors": 2, "frequency_cm-1": 18, "speed_km_per_s": 3.5, "lifetime_ps": 32, "percent_of_heat": 2.9}, {"branch": 1, "at": "q = (1/5, 1/15, 0)", "equivalent_wavevectors": 4, "frequency_cm-1": 10, "speed_km_per_s": 1.6, "lifetime_ps": 81, "percent_of_heat": 2.8}, {"branch": 1, "at": "q = (1/5, 0, 0)", "equivalent_wavevectors": 2, "frequency_cm-1": 7, "speed_km_per_s": 1.5, "lifetime_ps": 170, "percent_of_heat": 2.6}, {"branch": 2, "at": "q = (1/5, 0, 0)", "equivalent_wavevectors": 2, "frequency_cm-1": 7, "speed_km_per_s": 1.5, "lifetime_ps": 120, "percent_of_heat": 1.9}, {"branch": 2, "at": "q = (0, 1/15, 0)", "equivalent_wavevectors": 2, "frequency_cm-1": 11, "speed_km_per_s": 2.0, "lifetime_ps": 53, "percent_of_heat": 1.8}, {"branch": 1, "at": "q = (0, 1/15, 0)", "equivalent_wavevectors": 2, "frequency_cm-1": 6, "speed_km_per_s": 1.2, "lifetime_ps": 150, "percent_of_heat": 1.7}, {"branch": 4, "at": "q = (1/5, 0, 0)", "equivalent_wavevectors": 2, "frequency_cm-1": 19, "speed_km_per_s": 3.6, "lifetime_ps": 17, "percent_of_heat": 1.5}], "heat_capacity_weighted_anharmonic_linewidth_percent_of_frequency": 5.7, "cubic_forces_at_classical_thermal_displacements_percent_of_harmonic": 25, "four_phonon_percent_of_heat_carrying_phonons_scattering": 36, "tunnelling_percent_of_conductivity": 14}, "ground_state": {"method": "r²SCAN+rVV10", "program": "dft", "energy_above_hull_meV_per_atom": 23, "magnetic_order": "none"}, "notes_on_the_results": {"notes": ["The conductivity would be 76% higher without four-phonon scattering, and 1% lower in the relaxation-time approximation. The rise without four-phonon scattering is more than those collisions' share suggests, partly since it rests on modes with little other scattering, which are sampled coarsely.", "Our own correction for the longest sound waves, which phono3py's mesh samples poorly, gives 10% of the conductivity.", "The grains' walls are taken to scatter every phonon. The conductivity in grains includes 0.12 W/(m K) of tunnelling, which was calculated again with the walls' scattering added to the modes' widths. The values by axis within one grain include tunnelling.", "Tunnelling isn't calculated again for the mean values without four-phonon scattering and with one isotope of each element, but is held at 0.12 W/(m K).", "By the fitted force constants, the lowest optical mode at Γ is 16 cm⁻¹, moving the atoms mostly along b, with 83% of its kinetic energy on Hg (46% on Hg1 and 38% on Hg2) and 16% on Se; and the lowest mode of the waves that double the cell, at the zone-boundary point q = (1, 0, 0), is 15 cm⁻¹, moving the atoms mostly along b, with 83% of its kinetic energy on Hg (46% on Hg1 and 38% on Hg2) and 17% on Se. Under 40 cm⁻¹ the fit can be off by tens of cm⁻¹, and can hide a weak instability. A mode can be low because its atoms are heavy, so these shares needn't show which atom is held most loosely.", "At 300 K its phonons are strongly damped. Heat then also shifts their frequencies, which is left out, and can change the value by a third or more.", "A separate calculation of its harmonic spectrum, by frozen waves, found no imaginary mode at its own wavevectors.", "The remaining notes are on the crystal's structure and ground state.", "Another structure of this formula, one from Alexandria in space group I-42d, lies 6 meV per atom below the crystal.", "In r²SCAN+rVV10, a gap as narrow as this crystal's is often half the real one, or less."]}, "run_times": {"this_property": ["Drawing of randomly displaced supercells: 2 s on 4 vCPUs (AMD EPYC).", "r²SCAN+rVV10 single point, 182 runs: from 14 s (40 atoms, 18 k-points) to 82 s (40 atoms, 32 k-points) on 16 vCPUs, summing to 84 min.", "r²SCAN DFPT permittivity and Born charges with their ground state (8 atoms, 200 k-points, further k-points of its own for the field's response): 1.8 min on 16 vCPUs (AMD EPYC).", "phono3py and FourPhonon, phonon Boltzmann transport with three-phonon scattering and randomly sampled four-phonon processes, after a fit of force constants to given forces (8 atoms, 1,350 three-phonon q-points): 5.4 min on 16 vCPUs (Intel Xeon).", "Together these used 24 vCPU-hours."]}}